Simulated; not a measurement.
{"formula": "Mn2RuAl", "space_group": "F-43m", "property": "Bader charges", "method": {"name": "r²SCAN, with Bader's analysis of the density", "program": "our DFT code", "known_error": "In our tests on over 100 crystals, our DFT code's and VASP's mean charges of an element differed by 0.01 e in the median, and by about 0.3 e at most, in perchlorates, where our DFT code's match a calculation with all the electrons."}, "notes": ["Sites are numbered by element in the order of the structure's list, and are given only where an element's atoms differ by 0.05 e or more.", "A Bader charge is not an oxidation state: in a salt it's usually smaller, and in an alloy it also counts how the atoms share the space.", "Our own script averages the atoms' charges, and gives any maximum of the density on a bond between two like atoms of a non-metal or metalloid to those atoms.", "Electrons between the atoms, as in an electride, count as an atom's unless the density has a maximum there.", "The remaining notes are on the crystal's structure and ground state.", "r²SCAN can give a metal moments that are too large, or that the real one lacks, and can choose the wrong order.", "r²SCAN's large moments on Mn made several metals' volumes over 5% too large in our tests."], "caution": "The crystal's structure or ground state is in some doubt; see the notes after the results.", "values": {"mean_charges_e": {"Mn": 0.32, "Ru": -2.12, "Al": 1.48}, "charges_of_unlike_sites_e": {"Mn1": 0.15, "Mn2": 0.5}, "mean_basin_volumes_Å3": {"Mn": 12.3, "Ru": 23.1, "Al": 7.7}}, "structure": {"cell": {"a": 6.054}, "sites": [["Mn", "4a", 0, 0, 0], ["Mn", "4c", 0.25, 0.25, 0.25], ["Ru", "4b", 0.5, 0.5, 0.5], ["Al", "4d", 0.75, 0.75, 0.75]], "relaxed_in": "r²SCAN", "starting_structure": "a calculated one from the Alexandria database"}, "ground_state": {"method": "r²SCAN", "program": "our DFT code", "energy_above_hull_meV_per_atom": 17, "magnetic_order": "antiferromagnetic"}, "notes_on_the_results": {"notes": ["The remaining notes are on the crystal's structure and ground state.", "In its magnetic order, a distortion strains the crystal by up to 0.4% and shifts atoms by up to 0.07 Å, which is averaged out in the structure that is given."]}, "run_times": {"this_property": ["Our DFT code, r²SCAN single point with Bader charges (8 atoms, 864 k-points, spin-polarised): 44 s on 4 vCPUs (Intel Xeon)."]}}